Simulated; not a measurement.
{"formula": "FeOF", "space_group": "Pmmn", "property": "magnetic ordering temperature, exchange couplings and magnons", "method": {"name": "r²SCAN linear response, with a classical Monte Carlo", "program": "The DFT code and UppASD 6.0.2"}, "notes": ["These values belong to the calculated collinear order, which may well not be the real one, and another order would have others.", "The spins are turned slightly, with all the electrons free to relax, and the energy is mapped on E = −Σ J e·e over pairs of unit vectors, so a positive J favours parallel spins.", "The response leaves out the U with which the crystal was relaxed.", "The model leaves out anisotropy, which can hold a collinear order against a small gain.", "The Curie–Weiss temperature is much rougher than an ordering temperature, and can have the wrong sign where couplings compete.", "A coupling's neighbours are the number of such pairs that an atom of its first site has, on average.", "With the same couplings, quantum spins S would have mean-field and Curie–Weiss temperatures (S + 1)/S times as large as these classical ones.", "The remaining notes are on the crystal's structure and ground state.", "In our tests on oxides, the gap in r²SCAN with a U missed measured ones by 0.5 eV on average, and was about as often too wide as too narrow.", "r²SCAN+U+rVV10 can choose the wrong magnetic order, or give one to a crystal that really has none."], "caution": "Some of these results are doubtful; see the notes after them.", "values": {"neel_temperature_K": null, "mean_field_temperature_K": null, "curie_weiss_temperature_K": -708, "model_keeps_the_order": false, "magnon_bandwidth_meV": null, "mean_spins_with_what_they_induce_μB": {"Fe": 4.81}, "chief_couplings": [{"pair": "Fe–Fe", "distance_Å": 3.09, "neighbours": 2, "spins": "opposed", "J_meV": -9.6}, {"pair": "Fe–Fe", "distance_Å": 3.09, "neighbours": 2, "spins": "parallel", "J_meV": -6.6}, {"pair": "Fe–Fe", "distance_Å": 3.09, "neighbours": 2, "spins": "parallel", "J_meV": -4.1}, {"pair": "Fe–Fe", "distance_Å": 3.8, "neighbours": 2, "spins": "opposed", "J_meV": -67.9}, {"pair": "Fe–Fe", "distance_Å": 4.9, "neighbours": 4, "spins": "opposed", "J_meV": -0.4}, {"pair": "Fe–Fe", "distance_Å": 5.61, "neighbours": 2, "spins": "opposed", "J_meV": -0.25}]}, "structure": {"origin_choice": 2, "cell": {"a": 3.094, "b": 3.799, "c": 5.606}, "sites": [["Fe", "2a", 0.25, 0.25, 0.1686], ["O", "2b", 0.25, 0.75, 0.0823], ["F", "2b", 0.25, 0.75, 0.614]], "relaxed_in": "r²SCAN+U+rVV10 (U = 2.5 eV on Fe)", "starting_structure": "a calculated one from the Materials Project"}, "ground_state": {"method": "r²SCAN+U+rVV10", "program": "dft", "energy_above_hull_meV_per_atom": 63, "magnetic_order": "antiferromagnetic"}, "notes_on_the_results": {"notes": ["In this calculation it is an insulator. The moments on O (0.21 μB) and F (0.20 μB) count as induced, and not as spins. Induced moments are by Hirshfeld's partitioning.", "All of one atom's couplings add up to: Fe +134 meV. In such a sum each counts as positive where it favours this order. The model fades them out between 7 and 14 Å, and each sum is of the faded ones, though the chief couplings are given whole. Pairs that the crystal's symmetry relates have different couplings in this order, which no Heisenberg model on a rigid lattice would give. The couplings are therefore averaged, and then add up to: Fe +128 meV. In the model, parallel spins lie 156 meV per spin above this order, with the structure held.", "Cooled in UppASD, the model ends in a spiral or canted state, 6.5 meV per spin below this order. That gain is 9.2% of the cooled state's energy. In that state the Fe–Fe pairs at 3.09 Å that are parallel in this order have a mean cosine of −0.50, and the Fe–Fe pairs at 3.09 Å that are opposed in this order have a mean cosine of 0.00. That is for the averaged couplings. With those that were calculated, a small turn lowers this order's energy.", "In a classical Monte Carlo (UppASD) the cooled state orders at 115 K, against 545 K in mean field. Since that state isn't the collinear order that was calculated, neither of its temperatures is given as a value. Couplings from small turns may not hold so far from the calculated order, so they suggest only that turning some spins would lower it. In one direction its order has next to no stiffness, since its layers or chains are hardly coupled or since couplings cancel, and a lone layer or chain of such spins never quite orders. So the Monte Carlo's figure is only an estimate: the temperature at which the order spreads across the finite sample that was simulated, or across one of its layers. Whether and where the real crystal orders would depend on its anisotropy and on quantum fluctuations, which are left out.", "The response is on a k-mesh of 150 points, with a smearing of 0.05 eV.", "For Cr, Mn, Fe and Ni, r²SCAN's couplings are usually too strong (judging by Alaei et al., arXiv:2504.15764). Classical spins order too low, which partly hides that in the temperature.", "The remaining notes are on the crystal's structure and ground state.", "The crystal's relaxation moved far from the starting structure.", "Another structure of this formula, one from the Materials Project in space group P4_2/m, lies 61 meV per atom below the crystal.", "In its magnetic order, a distortion strains the crystal by up to 0.2%, which is averaged out in the structure that is given."]}, "run_times": {"this_property": ["r²SCAN single point (12 atoms, 112 k-points, spin-polarised, light settings): 14 s on 4 vCPUs (Intel Xeon).", "r²SCAN single point with exchange couplings (12 atoms, 150 k-points, spin-polarised): 3.7 min on 16 vCPUs (Intel Xeon).", "UppASD, classical Heisenberg Monte Carlo temperature scan with the model's ground state (4 spins and 684 couplings per cell, supercells of some thousands of spins): 3.7 min on 2 vCPUs (AMD EPYC).", "Together these used 68 vCPU-minutes."]}}